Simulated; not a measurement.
{"formula": "VPd6Zn", "space_group": "P4/mmm", "property": "orbital make-up of the electronic states", "method": {"name": "r²SCAN, with Löwdin's projections of the states", "program": "our DFT code", "known_error": "In our tests on 61 crystals, our DFT code and VASP agreed within 0.05 eV on a centre and 1 point on a share nine times in ten, but another choice of orbitals often changes a share by 10 to 60% of itself, and typically moves a centre by 0.1 eV, or by 0.3 for an early metal's d and 0.7 for a metal's p."}, "notes": ["Our DFT code projects the states on free atoms' orbitals, made orthogonal by Löwdin's method, and our own script averages over energy, so counts and shares are approximate.", "A shell's centre is the mean energy of the middle 80% of its filled states, over all its element's atoms, and its marks are the means around their 10% and 90% points. Its count includes its share of the bonds, so a formally empty shell has one too.", "In our tests against measurement (in arXiv:1505.05245 and arXiv:2007.11150), r²SCAN put the d states of Zn and Cd 1.6 to 3.2 eV too high.", "Energies are from the Fermi level, and states are counted down to −12 eV, or −17 for V 3d and Zn 3d. A shell may have gaps between its marks, so its centre is a mean and needn't be a level. Weight in a distant band can pull a mark far out, and the centre too.", "Densities of states are of both spins, and are converged to about 5%, except beside narrow peaks and in dips. Those at the Fermi level are averaged over about 0.1 eV, so beside a steep edge they take in its tail.", "The rest of the states lies in shells that aren't named, such as most elements' outer s, or in no orbital, as between the atoms. Most metals' empty p shells aren't projected on, so their neighbours' counts and shares take in part of that weight.", "The remaining notes are on the crystal's structure and ground state.", "r²SCAN can give a metal moments that are too large, or that the real one lacks, and can choose the wrong order."], "structure": {"cell": {"a": 3.869, "c": 7.729}, "sites": [["V", "1a", 0, 0, 0], ["Pd", "1c", 0.5, 0.5, 0], ["Pd", "1d", 0.5, 0.5, 0.5], ["Pd", "4i", 0, 0.5, 0.2451], ["Zn", "1b", 0, 0, 0.5]], "relaxed_in": "r²SCAN", "starting_structure": "a calculated one from the Alexandria database"}, "values": {"filled_shells": {"V 3d": {"electrons_per_atom": 3.7, "centre_eV": -2.21, "lower_mark_eV": -4.8, "upper_mark_eV": -0.4}, "Pd 4d": {"electrons_per_atom": 9.3, "centre_eV": -2.91, "lower_mark_eV": -4.9, "upper_mark_eV": -0.9}, "Zn 3d": {"electrons_per_atom": 10.0, "centre_eV": -6.99, "lower_mark_eV": -7.1, "upper_mark_eV": -6.4}}, "states_at_the_fermi_level_per_eV_per_atom": 0.59, "mean_states_per_eV_per_atom_in_ranges_from_the_fermi_level": {"−1.5 to 0 eV": 1.12, "−0.3 to 0 eV": 0.89, "0 to 0.3 eV": 0.56, "0 to 1.5 eV": 0.67}, "shares_at_the_fermi_level_percent": {"Pd 4d": 75, "V 3d": 15, "the rest": 9}, "states_at_the_fermi_level_per_eV_per_atom_of_its_element": {"V 3d": 0.74, "Pd 4d": 0.59, "Zn 3d": 0.005}}, "ground_state": {"method": "r²SCAN", "program": "our DFT code", "energy_above_hull_meV_per_atom": 0, "magnetic_order": "antiferromagnetic"}, "notes_on_the_results": {"notes": ["Within 1.5 eV of the Fermi level the density of states, per eV and atom and averaged over about 0.1 eV, is highest (1.71) at the lower end of that range. Within 1.5 eV of the Fermi level it is lowest (0.53) at +1.05 eV."]}, "run_times": {"this_property": ["Our DFT code, r²SCAN single point with density of states (16 atoms, 7×7×7 k-mesh, 13×13×13 k-mesh for the density of states, spin-polarised): 72 s on 16 vCPUs (AMD EPYC)."]}}